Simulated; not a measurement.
{"formula": "TiCr2AlC2", "space_group": "P6_3/mmc", "property": "vacancy", "of": {"defect": "Cr vacancy", "charge": 0}, "method": {"name": "r²SCAN supercell, relaxed in a fixed cell", "program": "dft", "known_error": "In 25 pure metals the vacancy's energy was 0.3 eV from the measured one on average and up to 1.1 eV off; no alloy or metallic compound was checked, and of magnetic compounds only two oxides, whose O vacancies were 0.3 and 0.9 eV too high."}, "notes": ["It is in an antiferromagnetic supercell of 192 atoms that repeats every 11.7 Å.", "In the compound the chemical potential of Cr is at most its element's, and wherever it is lower, the vacancy costs less by as much.", "The remaining notes are on the crystal's structure and ground state.", "r²SCAN can give a metal moments that are too large, or that the real one lacks, and can choose the wrong order."], "caution": "The crystal's structure or ground state is in some doubt; see the notes after the results.", "structure": {"cell": {"a": 2.937, "c": 17.887}, "sites": [["Ti", "2a", 0, 0, 0], ["Cr", "4f", "1/3", "2/3", 0.1316], ["Al", "2b", 0, 0, 0.25], ["C", "4f", "1/3", "2/3", 0.5737]], "relaxed_in": "r²SCAN", "starting_structure": "a calculated one from the Materials Cloud three-dimensional crystals database, as copied in the data set Massive Atomic Diversity"}, "values": {"formation_energy_with_its_atom_put_in_its_element_eV": 3.48, "the_same_with_no_atom_moved_eV": 3.81, "element_as": "antiferromagnetic bcc Cr (space group Im-3m)", "change_of_net_moment_muB": 0.1}, "ground_state": {"method": "r²SCAN", "program": "dft", "energy_above_hull_meV_per_atom": 0, "magnetic_order": "antiferromagnetic"}, "notes_on_the_results": {"notes": ["Relaxing moves the nearest atoms: 3 C by 0.03 Å outwards on average.", "A learned potential (PET-OMat) gave DFT its first guess, and found no other low minimum by pushing the atoms around this vacancy.", "The remaining notes are on the crystal's structure and ground state.", "A non-collinear magnetic order, of which none was calculated, is likely to be lower.", "In its magnetic order, a distortion shifts atoms by up to 0.01 Å, which is averaged out in the structure that is given."]}, "run_times": {"this_property": ["Choice of a supercell: 1 s on 16 vCPUs (AMD EPYC).", "The learned potential PET-OMat, relaxations of a supercell with a vacancy (191 atoms, 1 defect position): 45 s on 16 vCPUs (Intel Xeon).", "r²SCAN relaxation in a fixed cell, 2 runs (12 k-points, spin-polarised): 16 min (191 atoms, 7 steps) and 19 min (192 atoms, 5 steps) on 16 vCPUs.", "r²SCAN single point, 3 runs (spin-polarised): from 29 s (48 atoms, 48 k-points) to 5.2 min (191 atoms, 12 k-points) on 16 vCPUs, summing to 6.5 min.", "r²SCAN single point (191 atoms, 90 k-points, spin-polarised): 41 min on 32 vCPUs (Intel Xeon).", "Together these used 33 vCPU-hours.", "Its runs, timed or not, include those on the perfect crystal, but not any shared ones behind its element's energy."]}}